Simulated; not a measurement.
{"formula": "ZrTi3", "space_group": "Pmmn", "property": "Bader charges", "method": {"name": "r²SCAN, with Bader's analysis of the density", "program": "our DFT code", "known_error": "In our tests on over 100 crystals, our DFT code's and VASP's mean charges of an element differed by 0.01 e in the median, and by about 0.3 e at most, in perchlorates, where our DFT code's match a calculation with all the electrons."}, "notes": ["A Bader charge is not an oxidation state: in a salt it's usually smaller, and in an alloy it also counts how the atoms share the space.", "Our own script averages the atoms' charges, and gives any maximum of the density on a bond between two like atoms of a non-metal or metalloid to those atoms.", "Electrons between the atoms, as in an electride, count as an atom's unless the density has a maximum there."], "structure": {"origin_choice": 2, "cell": {"a": 4.757, "b": 6.034, "c": 5.255}, "sites": [["Zr", "2a", 0.25, 0.25, 0.1554], ["Ti", "2b", 0.25, 0.75, 0.1892], ["Ti", "4e", 0.25, 0.004, 0.659]], "relaxed_in": "r²SCAN", "starting_structure": "a calculated one from the Open Quantum Materials Database"}, "values": {"mean_charges_e": {"Zr": 0.1, "Ti": -0.03}, "mean_basin_volumes_Å3": {"Zr": 21.4, "Ti": 18.0}}, "ground_state": {"method": "r²SCAN", "program": "our DFT code", "energy_above_hull_meV_per_atom": 46, "magnetic_order": "none"}, "run_times": {"this_property": ["Our DFT code, r²SCAN single point with Bader charges (8 atoms, 588 k-points): 62 s on 4 vCPUs (AMD EPYC)."]}}